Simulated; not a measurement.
{"formula": "Ca2ZnIn2", "space_group": "Amm2", "property": "relaxed structure and formation energy", "method": {"name": "r²SCAN", "program": "dft", "known_error": "On alloys and other crystals with few anions or none in our tests, it missed measured formation enthalpies by 0.05 eV per atom and volumes by 1.5% on average. Its competing phases and elements may have used any of our builds. Put on one zero, their energies agreed within 0.13 meV per atom in nine of ten, but about one magnetic run in fifty ended in another state."}, "notes": ["A learned potential took the relaxation's first steps, and DFT finished it. No distortion of lower symmetry was looked for, except any that an order of spins or orbitals brings, so the crystal may be unstable against one.", "The hull is built from a list of measured and predicted phases of these elements, in the same method. Most of those were relaxed by a learned potential and then loosely by DFT, which in a few left the potential's cell as it was.", "The states at the Fermi level are averaged over about 0.1 eV.", "A label such as Ca1 counts that element's sites, in the structure's order.", "The formation energy is relative to fcc Ca, hcp Zn and tetragonal In.", "Our list of phases has no other structure of this formula, so none was compared."], "structure": {"cell": {"a": 3.704, "b": 4.665, "c": 14.925}, "sites": [["Ca", "2a", 0, 0, 0], ["Ca", "2a", 0, 0, 0.2352], ["Zn", "2b", 0.5, 0, 0.4168], ["In", "2b", 0.5, 0, 0.6121], ["In", "2b", 0.5, 0, 0.8229]], "relaxed_in": "r²SCAN", "before_relaxation": {"source": "a calculated one from the Alexandria database", "space_group": "Amm2", "cell": {"a": 3.678, "b": 4.724, "c": 15.128}, "sites": [["Ca", "2a", 0, 0, 0], ["Ca", "2a", 0, 0, 0.2357], ["Zn", "2b", 0.5, 0, 0.4175], ["In", "2b", 0.5, 0, 0.6128], ["In", "2b", 0.5, 0, 0.8224]]}}, "values": {"formation_energy_eV_per_atom": -0.448, "energy_above_hull_meV_per_atom": 68, "cohesive_energy_eV_per_atom": 2.54, "band_gap_eV": 0.0, "states_at_fermi_level_per_eV_per_atom": 0.53, "unenhanced_sommerfeld_coefficient_mJ_per_K2_per_mol_of_atoms": 1.25, "density_g_per_cm3": 4.83, "volume_Å3_per_atom": 25.79, "magnetic_order": "none", "dimensions_of_bonding": 3, "is_polar": true, "nearest_neighbours_Å": {"Zn–In": 2.72, "Ca–In": 3.23, "Ca–Zn": 3.23}, "neighbours": {"Ca1": "4 Zn at 3.23 Å, 6 In (2 at 3.23 and 4 at 3.42 Å) and 3 Ca (1 at 3.51 and 2 at 3.70 Å)", "Ca2": "8 In (4 at 3.25 and 4 at 3.50 Å), 2 Zn at 3.28 Å and 3 Ca (1 at 3.51 and 2 at 3.70 Å)", "Zn": "3 In (2 at 2.72 and 1 at 2.91 Å) and 6 Ca (4 at 3.23 and 2 at 3.28 Å)", "In1": "1 Zn at 2.91 Å, 3 In (1 at 3.14 and 2 at 3.70 Å) and 8 Ca (4 at 3.42 and 4 at 3.50 Å) [cuboctahedron]", "In2": "2 Zn at 2.72 Å (118° apart), 1 In at 3.14 Å and 6 Ca (2 at 3.23 and 4 at 3.25 Å)"}, "shortest_distances_of_other_pairs_Å": {"Zn–Zn": 3.7}, "lowest_mixture_of_other_formulas": [{"formula": "CaZnIn", "space_group": "Pnma", "share_of_atoms": 0.6, "formation_energy_eV_per_atom": -0.47, "structure_is_from": "OQMD"}, {"formula": "CaIn", "space_group": "I4/mmm", "share_of_atoms": 0.4, "formation_energy_eV_per_atom": -0.586, "structure_is_from": "the Materials Project"}], "energy_above_that_mixture_meV_per_atom": 68}, "notes_on_the_results": {"notes": ["No lower state came from starting with parallel or opposed spins."]}, "run_times": {"relaxation_and_ground_state": ["The learned potential PET-MAD, first guess at the structure, which DFT may not use (5 atoms): 11 s on 4 vCPUs (Intel Xeon).", "r²SCAN single point, 9 runs: from 11 s (5 atoms, 288 k-points, light settings) to 28 s (5 atoms, 672 k-points) on 4 vCPUs (Intel Xeon), summing to 2.9 min.", "r²SCAN single point, 2 runs (10 atoms, 144 k-points, spin-polarised, light settings): 14 to 15 s each on 16 vCPUs (Intel Xeon).", "r²SCAN relaxation (5 atoms, 320 k-points, 7 steps): 23 s on 4 vCPUs (Intel Xeon).", "r²SCAN relaxation (5 atoms, 672 k-points, 6 steps): 16 s on 16 vCPUs (Intel Xeon).", "r²SCAN single point with band energies (5 atoms, 336 k-points, bands at 302 k-points): 34 s on 4 vCPUs (Intel Xeon).", "Together these used 28 vCPU-minutes."]}}